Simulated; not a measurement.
{"formula": "Fe2TeSe", "space_group": "P4mm", "property": "band gap", "method": {"name": "HSE06, without phonons or spin–orbit coupling", "program": "dft", "known_error": "In our tests on 44 magnetic insulators of 3d metals, HSE06 missed the measured gap, mostly an edge of absorption, by 0.7 eV on average, and was usually too wide."}, "notes": ["Whether the gap is direct is judged in the zone of the magnetic cell, which is twice as large as the crystal's primitive cell and folds its bands.", "Spin–orbit coupling, which is left out, may narrow this gap.", "In our tests on 257 tellurides, it took 0.2 eV off the gap in the median, and up to 0.6.", "HSE06 can open a false gap in a magnetic chalcogenide, pnictide or intermetallic compound of V, Cr, Fe, Co or Ni that is really a metal, or make a real gap far too wide: in one of our tests three times the measured one.", "HSE06 with spin–orbit coupling isn't set up here for magnets.", "The remaining notes are on the crystal's structure and ground state.", "In square sheets of Fe in tetrahedra, r²SCAN gives moments that are too large, and often a gap. Real crystals with such sheets are mostly metals, with smaller moments or, as in FeSe and LiFeAs, no magnetic order.", "r²SCAN+rVV10 can choose the wrong magnetic order, or give one to a crystal that really has none."], "structure": {"cell": {"a": 5.469, "c": 6.096}, "sites": [["Fe", "4d", 0.2671, 0.2671, 0.6122], ["Te", "1a", 0, 0, 0.3409], ["Te", "1b", 0.5, 0.5, 0.2918], ["Se", "2c", 0.5, 0, 0.8534]], "relaxed_in": "r²SCAN+rVV10", "starting_structure": "a calculated one from the Alexandria database"}, "values": {"band_gap_eV": 0.98, "gap_type": "indirect", "least_direct_gap_eV": 1.05, "band_gap_with_spin_orbit_eV": null}, "ground_state": {"method": "r²SCAN+rVV10", "program": "dft", "energy_above_hull_meV_per_atom": 0, "band_gap_eV": 0.08, "band_gap_with_spin_orbit_eV": 0.0, "magnetic_order": "antiferromagnetic"}, "notes_on_the_results": {"notes": ["The remaining notes are on the crystal's structure and ground state.", "The crystal's relaxation began in space group P4mm with 4 atoms in the primitive cell, and didn't keep that symmetry."]}, "run_times": {"this_property": ["HSE06 single point with band energies (16 atoms, 36 k-points, bands at 9 k-points, spin-polarised): 86 s on 16 vCPUs (AMD EPYC).", "HSE06 single point with band energies (16 atoms, 36 k-points, bands at 9 k-points, spin-polarised): 2.0 min on 32 vCPUs (AMD EPYC).", "PBEsol+U single point, 2 runs (16 atoms, 8 k-points, spin-polarised): 5 to 13 s each on 4 vCPUs (AMD EPYC).", "PBEsol+U search for the lowest filling of the orbitals (16 atoms, 8 k-points, spin-polarised, light settings): 89 s on 4 vCPUs (AMD EPYC).", "Together these used 95 vCPU-minutes."]}}